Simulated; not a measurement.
{"formula": "C13H18O2", "space_group": "P-1", "property": "band gap", "method": {"name": "HSE06, without phonons or spin–orbit coupling, but for the values that name the coupling", "program": "dft", "known_error": "In our tests on crystals of molecules or rare-gas atoms, HSE06's gap was 2 to 4.6 eV narrower than our G₀W₀'s and 3.8 narrower than one measured band gap, though 0.3 above one edge of absorption."}, "notes": ["Coordinates of k are in the reciprocal axes of the conventional cell."], "values": {"band_gap_eV": 5.78, "gap_type": "direct", "valence_top_at": "zone-boundary point k = (0.5, 0, −0.5)", "conduction_bottom_at": "zone-boundary point k = (0.5, 0, −0.5)", "least_direct_gap_eV": 5.78, "band_gap_with_spin_orbit_eV": 5.78}, "structure": {"cell": {"a": 6.549, "b": 7.253, "c": 10.939, "alpha": 94.86, "beta": 93.07, "gamma": 92.01}, "sites": [["C", "2i", 0.0229, 0.3095, 0.1449], ["C", "2i", 0.0256, 0.0028, 0.2055], ["C", "2i", 0.032, 0.2284, 0.4699], ["C", "2i", 0.061, 0.5161, 0.174], ["C", "2i", 0.0998, 0.1999, 0.2502], ["C", "2i", 0.1836, 0.9707, 0.8549], ["C", "2i", 0.1955, 0.77, 0.8843], ["C", "2i", 0.2526, 0.194, 0.5034], ["C", "2i", 0.2909, 0.5553, 0.2011], ["C", "2i", 0.3248, 0.2378, 0.2852], ["C", "2i", 0.3318, 0.1018, 0.8744], ["C", "2i", 0.3739, 0.447, 0.3057], ["C", "2i", 0.3857, 0.1369, 0.3974], ["H", "2i", 0.0217, 0.4359, 0.7457], ["H", "2i", 0.0051, 0.5916, 0.0973], ["H", "2i", 0.0242, 0.9078, 0.2777], ["H", "2i", 0.1156, 0.264, 0.0679], ["H", "2i", 0.129, 0.9494, 0.1362], ["H", "2i", 0.2511, 0.7553, 0.9788], ["H", "2i", 0.2542, 0.0942, 0.5727], ["H", "2i", 0.3005, 0.6976, 0.8241], ["H", "2i", 0.3103, 0.2404, 0.8468], ["H", "2i", 0.3233, 0.7031, 0.2252], ["H", "2i", 0.3104, 0.5041, 0.3907], ["H", "2i", 0.311, 0.3254, 0.5517], ["H", "2i", 0.3711, 0.5172, 0.1174], ["H", "2i", 0.367, -0.0127, 0.3746], ["H", "2i", 0.4068, 0.1807, 0.2067], ["H", "2i", 0.4796, 0.0753, 0.9175], ["H", "2i", 0.4532, 0.8319, 0.5744], ["H", "2i", 0.4595, 0.5321, 0.6816], ["O", "2i", 0.026, 0.7436, 0.646], ["O", "2i", 0.0957, 0.7572, 0.4535]], "relaxed_in": "r²SCAN+rVV10", "starting_structure": "a measured one from the Crystallography Open Database"}, "ground_state": {"method": "r²SCAN+rVV10", "program": "dft", "energy_above_hull_meV_per_atom": 122, "band_gap_eV": 4.78, "magnetic_order": "none"}, "notes_on_the_results": {"notes": ["The valence bands are as high at the zone-boundary point k = (0.5, −0.5, 0), to within 0.01 eV.", "Spin–orbit coupling doesn't change the gap in r²SCAN on this structure, and so is taken not to change HSE06's.", "The remaining notes are on the crystal's structure and ground state.", "Its volume ends 7% smaller than in the measured structure from which it began. The calculation leaves out thermal and zero-point expansion."]}, "run_times": {"this_property": ["HSE06 single point with band energies (66 atoms, 12 k-points, bands at 6 k-points): 27 s on 16 vCPUs (AMD EPYC).", "r²SCAN single point, 2 runs (66 atoms): 7 s (24 k-points) and 19 s (80 k-points) on 16 vCPUs (AMD EPYC).", "r²SCAN single point with band energies, 2 runs (66 atoms, 24 k-points): 17 s (bands at 80 k-points) and 21 s (bands at 47 k-points) on 16 vCPUs (AMD EPYC).", "r²SCAN+SOC single point with band energies (66 atoms, 24 k-points, with a search for the band edges over many further k-points): 21 s on 16 vCPUs (AMD EPYC).", "Together these used 30 vCPU-minutes.", "Of these, the runs added for a study of the band edges with spin–orbit coupling (methods run: r²SCAN, r²SCAN+SOC) used 23 vCPU-minutes.", "A calculation may also rest on runs that weren't added for it."]}}